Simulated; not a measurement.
{"material": "amorphous Nb₀.₈Ta₀.₂O₂.₁₄N₀.₂₄ on Si", "family": "amorphous insulators on silicon, germanium and other cubic channels", "design": {"channel": "Si", "host": "Nb", "guest": "Ta", "share": 0.2, "nitrogen": 0.1}, "what": "one cell of amorphous Nb₀.₈Ta₀.₂O₂.₁₄N₀.₂₄", "formula": "Nb24Ta6N8O63", "method": "Quenched from the melt with the learned potential PET-MAD, which also gave the vibrations, and relaxed with its cell in r²SCAN (our DFT code). The gap with vibrations is from one snapshot, so its difference from the gap at rest is noisy. A gap is at Γ. It passes over one filled level for every 20 anions, and up to as many empty ones that are spread over fewer than ten atoms. The optical permittivity is from r²SCAN in VASP.", "check_against_measurements": {"summary": "This method failed its check, against internal photoemission from one group on 12 channels and photoemission from seven groups on silicon. Between channels, a change in the insulator's conduction edge over the channel's valence edge was 0.68 eV off (root mean square), where 0.5 was allowed and predicting no change gives 0.70. A change of insulator was 0.69 eV off for electrons, against 0.64, and 0.87 for holes, against 0.92. Without silica, both were about twice as far off as predicting no change. Against internal photoemission, the conduction edges of insulators other than silica lay 0.5 eV too low on silicon, on average, and 0.5 eV too high on germanium. Barriers for holes were 0.7 eV too high on average, and Al₂O₃'s and HfO₂'s on silicon 0.9 to 2.3 eV too high. Nine of the alloy channels weren't compared, SiGe among them. The channel's gap, which the barrier for electrons subtracts, is unchecked, as are the density, the permittivity and the bonds.", "properties": {}}, "caveats": ["By our own rule, a cell is partly crystallised if its cations' strongest Bragg peak is over half a perfect crystal's. Glassy ones have 0.15 to 0.4 of it, and some lie between.", "The hybrid's gaps of these glasses can miss those of real films by about 2 eV either way. Silica's is 9.9 eV against a measured 8.9 (Afanas'ev and Stesmans, 2000)."], "quench_ps": 13.8, "partly_crystallised": false, "gap_ev": {"r2scan": 3.234, "hse06": 4.109, "dielectric_dependent_pbe0": 4.775, "dielectric_dependent_pbe0_with_vibrations": 4.611}, "cations": {"Nb": {"anions_around": 5.292, "median_bond_angstrom": 1.948}, "Ta": {"anions_around": 5.167, "median_bond_angstrom": 1.953}}, "largest_force_left_ev_angstrom": 0.042, "structure_from_learned_potential": {"lattice_angstrom": [[12.211, 0.0, 0.0], [0.0, 12.211, 0.0], [0.0, 0.0, 12.211]], "sites_fractional": [["O", 0.642, 0.0572, 0.3882], ["O", 0.489, 0.8171, 0.7665], ["O", 0.5953, 0.4023, 0.2829], ["O", 0.3015, 0.8448, 0.644], ["Nb", 0.551, 0.297, 0.1857], ["Ta", 0.1282, 0.7003, 0.1729], ["N", 0.7734, 0.456, 0.5047], ["Nb", 0.1714, 0.9248, 0.6168], ["O", 0.2434, 0.9936, 0.0934], ["O", 0.5231, 0.6558, 0.2832], ["Nb", 0.8319, 0.0021, 0.0841], ["O", 0.6937, 0.2537, 0.152], ["O", 0.6878, 0.8078, 0.2768], ["O", 0.7883, 0.7247, 0.8878], ["O", 0.0433, 0.6923, 0.2987], ["Nb", 0.2554, 0.0317, 0.9345], ["Nb", 0.7299, 0.3847, 0.3811], ["Nb", 0.4184, 0.283, 0.9598], ["O", 0.9491, 0.0816, 0.7782], ["Nb", 0.5388, 0.1539, 0.4294], ["O", 0.8893, 0.9369, 0.9343], ["O", 0.4706, 0.1937, 0.0631], ["O", 0.1849, 0.9849, 0.7954], ["Nb", 0.7525, 0.2719, 0.0001], ["O", 0.4667, 0.8497, 0.3166], ["O", 0.4619, 0.393, 0.0944], ["O", 0.0123, 0.7943, 0.8682], ["O", 0.773, 0.1165, 0.9962], ["N", 0.0632, 0.8068, 0.0791], ["N", 0.7116, 0.1406, 0.7356], ["O", 0.1615, 0.5649, 0.1067], ["N", 0.1212, 0.8511, 0.4906], ["O", 0.6123, 0.3565, 0.6776], ["Nb", 0.2573, 0.1749, 0.4707], ["N", 0.5328, 0.6112, 0.7067], ["O", 0.4694, 0.4487, 0.8971], ["O", 0.8894, 0.9232, 0.3781], ["O", 0.4726, 0.2266, 0.8193], ["O", 0.4591, 0.5046, 0.4719], ["N", 0.4009, 0.5945, 0.105], ["O", 0.9028, 0.6365, 0.0695], ["Nb", 0.9422, 0.3731, 0.5036], ["Nb", 0.8235, 0.6101, 0.5407], ["Nb", 0.0217, 0.9475, 0.8342], ["O", 0.2172, 0.5043, 0.4435], ["O", 0.0333, 0.9034, 0.683], ["O", 0.3059, 0.3157, 0.503], ["Ta", 0.8064, 0.5238, 0.1264], ["O", 0.189, 0.0735, 0.5695], ["Nb", 0.5932, 0.7439, 0.3961], ["Ta", 0.4387, 0.802, 0.919], ["O", 0.0873, 0.3149, 0.5097], ["O", 0.8487, 0.2864, 0.8686], ["O", 0.4653, 0.8213, 0.0806], ["O", 0.1838, 0.2142, 0.3458], ["O", 0.8223, 0.8453, 0.0956], ["O", 0.8012, 0.49, 0.2747], ["O", 0.3804, 0.0998, 0.4327], ["Nb", 0.1591, 0.3809, 0.3734], ["Nb", 0.3403, 0.4838, 0.5436], ["O", 0.898, 0.2808, 0.6248], ["O", 0.388, 0.4181, 0.6841], ["O", 0.8539, 0.2945, 0.3917], ["Nb", 0.0987, 0.9516, 0.1311], ["O", 0.0221, 0.4248, 0.3478], ["O", 0.3181, 0.728, 0.9028], ["O", 0.7438, 0.0163, 0.2065], ["O", 0.2858, 0.3762, 0.9969], ["Nb", 0.8537, 0.1959, 0.7476], ["O", 0.3841, 0.9558, 0.914], ["O", 0.678, 0.5087, 0.8344], ["O", 0.8421, 0.3921, 0.0575], ["O", 0.5152, 0.1398, 0.5894], ["O", 0.489, 0.755, 0.5193], ["O", 0.67, 0.8686, 0.4694], ["Ta", 0.9007, 0.7719, 0.9792], ["O", 0.0925, 0.9097, 0.2771], ["N", 0.6611, 0.545, 0.0905], ["Nb", 0.2943, 0.4758, 0.1117], ["O", 0.9575, 0.5167, 0.5606], ["Ta", 0.4197, 0.7363, 0.6498], ["O", 0.9675, 0.0432, 0.1393], ["O", 0.091, 0.0107, 0.9655], ["O", 0.6958, 0.6452, 0.4488], ["O", 0.9127, 0.7226, 0.4773], ["O", 0.7686, 0.657, 0.6718], ["Nb", 0.5178, 0.4635, 0.7475], ["Nb", 0.6668, 0.65, 0.8073], ["Ta", 0.7383, 0.9324, 0.3468], ["Nb", 0.5787, 0.21, 0.7082], ["O", 0.2648, 0.7473, 0.2197], ["Nb", 0.0098, 0.8185, 0.396], ["O", 0.4856, 0.2078, 0.2896], ["O", 0.6222, 0.3067, 0.9483], ["O", 0.626, 0.2753, 0.4503], ["O", 0.2938, 0.1765, 0.9279], ["O", 0.2583, 0.407, 0.2432], ["Nb", 0.5262, 0.5527, 0.0174], ["O", 0.3195, 0.6205, 0.6218], ["Nb", 0.4255, 0.7548, 0.2109], ["N", 0.5562, 0.6798, 0.9262]]}, "structure_after_r2scan": {"lattice_angstrom": [[11.494, -0.072, 0.081], [-0.072, 12.386, 0.022], [0.081, 0.022, 12.522]], "sites_fractional": [["O", 0.6756, 0.0879, 0.3968], ["O", 0.5475, 0.7967, 0.7691], ["O", 0.5873, 0.3979, 0.2752], ["O", 0.3146, 0.8505, 0.6466], ["Nb", 0.5535, 0.288, 0.1823], ["Ta", 0.093, 0.6866, 0.1658], ["N", 0.7663, 0.4767, 0.4945], ["Nb", 0.1797, 0.929, 0.6129], ["O", 0.2597, 0.9874, 0.0861], ["O", 0.5078, 0.6582, 0.2878], ["Nb", 0.8199, 0.9989, 0.0785], ["O", 0.7081, 0.2528, 0.1537], ["O", 0.6974, 0.8061, 0.2878], ["O", 0.7967, 0.7073, 0.8942], ["O", 0.0217, 0.701, 0.298], ["Nb", 0.2687, 0.0266, 0.9319], ["Nb", 0.7198, 0.3945, 0.3819], ["Nb", 0.416, 0.2839, 0.964], ["O", 0.9596, 0.081, 0.7748], ["Nb", 0.5429, 0.1586, 0.4326], ["O", 0.8869, 0.9354, 0.9338], ["O", 0.4679, 0.1914, 0.0637], ["O", 0.1963, 0.9829, 0.7958], ["Nb", 0.7638, 0.2748, 0.0033], ["O", 0.4485, 0.8493, 0.2928], ["O", 0.4575, 0.3874, 0.0944], ["O", 0.0181, 0.7976, 0.868], ["O", 0.7683, 0.1181, 0.9983], ["N", 0.0626, 0.8093, 0.0742], ["N", 0.7132, 0.1371, 0.7442], ["O", 0.1416, 0.5487, 0.1135], ["N", 0.1336, 0.8665, 0.4832], ["O", 0.6268, 0.3519, 0.6837], ["Nb", 0.2505, 0.1798, 0.4748], ["N", 0.5263, 0.5982, 0.7099], ["O", 0.4569, 0.4449, 0.8986], ["O", 0.8844, 0.9302, 0.3921], ["O", 0.4752, 0.236, 0.8222], ["O", 0.4799, 0.5052, 0.4796], ["N", 0.3947, 0.5842, 0.1002], ["O", 0.9239, 0.6442, 0.0866], ["Nb", 0.9339, 0.381, 0.5129], ["Nb", 0.8271, 0.622, 0.5472], ["Nb", 0.0275, 0.9466, 0.8309], ["O", 0.2274, 0.5052, 0.4431], ["O", 0.0389, 0.8986, 0.6832], ["O", 0.3141, 0.3177, 0.4956], ["Ta", 0.8203, 0.5215, 0.1284], ["O", 0.1862, 0.0802, 0.579], ["Nb", 0.579, 0.7491, 0.395], ["Ta", 0.4522, 0.7974, 0.9009], ["O", 0.0868, 0.3211, 0.5156], ["O", 0.8622, 0.2812, 0.8733], ["O", 0.4364, 0.805, 0.0607], ["O", 0.1716, 0.2164, 0.3546], ["O", 0.7972, 0.8439, 0.082], ["O", 0.8048, 0.4847, 0.2701], ["O", 0.3762, 0.1018, 0.4327], ["Nb", 0.1607, 0.3839, 0.3788], ["Nb", 0.3509, 0.4799, 0.545], ["O", 0.8895, 0.2881, 0.631], ["O", 0.3904, 0.4081, 0.6806], ["O", 0.8432, 0.3, 0.4045], ["Nb", 0.1053, 0.948, 0.1277], ["O", 0.017, 0.4348, 0.3623], ["O", 0.3402, 0.7279, 0.8291], ["O", 0.7284, 0.0096, 0.203], ["O", 0.2705, 0.3641, 0.0035], ["Nb", 0.8618, 0.1969, 0.7512], ["O", 0.4058, 0.9506, 0.9013], ["O", 0.6729, 0.5116, 0.838], ["O", 0.8591, 0.3945, 0.0563], ["O", 0.5157, 0.1405, 0.5896], ["O", 0.4841, 0.7444, 0.5289], ["O", 0.6169, 0.8971, 0.4466], ["Ta", 0.902, 0.7763, 0.9816], ["O", 0.0908, 0.912, 0.2708], ["N", 0.6689, 0.5429, 0.0909], ["Nb", 0.2834, 0.4655, 0.1138], ["O", 0.9567, 0.5212, 0.5734], ["Ta", 0.4153, 0.7252, 0.6624], ["O", 0.9642, 0.0363, 0.131], ["O", 0.0979, 0.0034, 0.964], ["O", 0.6974, 0.6721, 0.458], ["O", 0.9263, 0.7313, 0.4894], ["O", 0.7712, 0.6643, 0.6778], ["Nb", 0.5229, 0.4547, 0.7546], ["Nb", 0.661, 0.655, 0.8067], ["Ta", 0.7299, 0.9425, 0.3448], ["Nb", 0.5781, 0.2092, 0.7077], ["O", 0.243, 0.7296, 0.2091], ["Nb", 0.012, 0.8288, 0.3958], ["O", 0.4966, 0.1955, 0.2866], ["O", 0.624, 0.3169, 0.9631], ["O", 0.6025, 0.2936, 0.4541], ["O", 0.2931, 0.1713, 0.9261], ["O", 0.2567, 0.4006, 0.2467], ["Nb", 0.5282, 0.5424, 0.0155], ["O", 0.3142, 0.6148, 0.6209], ["Nb", 0.4101, 0.7472, 0.1983], ["N", 0.5578, 0.6742, 0.937]]}, "run_times": ["r²SCAN and HSE06 on the channel's crystal in our DFT code (8 atoms): 26 s on 16 vCPUs (Intel Xeon).", "melt, quench and vibrations of the glass with PET-MAD, 6 runs (101 atoms): 965 to 2,262 s each on 4 vCPUs (AMD EPYC, Intel Xeon).", "r²SCAN relaxation of the glass in our DFT code, 6 runs (101 atoms): 347 to 803 s each on 16 vCPUs (AMD EPYC, Intel Xeon).", "levels of the glass in our DFT code, once with HSE06 and twice with dielectric-dependent PBE0, 6 runs (101 atoms): 312 to 714 s each on 16 vCPUs (AMD EPYC, Intel Xeon).", "melt and quench of the insulator on the channel with PET-MAD, 10 runs (218 atoms): 472 to 1,158 s each on 16 vCPUs (AMD EPYC, Intel Xeon).", "r²SCAN relaxation of the stack in our DFT code, 10 runs (218 atoms): 178 to 556 s each on 16 vCPUs (AMD EPYC, Intel Xeon)."]}